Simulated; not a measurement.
{"formula": "MgCoSn2V3(PO4)6", "space_group": "P1", "property": "orbital make-up of the electronic states", "method": {"name": "r²SCAN+U (U = 2.3 eV on Co and 1 eV on V), with Löwdin's projections of the states", "program": "our DFT code", "known_error": "In our tests on eleven compounds of Cr to Ni, VASP's U, which acts on other orbitals than our DFT code's, gave the d states 1 to 9 points more of the valence edge, in one made the lowest empty state another band's, and moved the d states' centre up by up to 0.4 eV and the anion's p down by up to 0.6 in the five where those were compared, while another choice of orbitals often changes a share by 10 to 60% of itself."}, "notes": ["Our DFT code projects the states on free atoms' orbitals, made orthogonal by Löwdin's method, and our own script averages over energy, so counts and shares are approximate.", "A shell's centre is the mean energy of the middle 80% of its filled states, over all its element's atoms, and its marks are the means around their 10% and 90% points. Its count includes its share of the bonds, so a formally empty shell has one too.", "What a shell has below the lowest energy that is counted, as in the 2s bands of N, O and F, is left out, so its count can be short.", "Energies are from the valence-band top, and states are counted down to −12 eV, or −17 for Sn 5s. A shell may have gaps between its marks, so its centre is a mean and needn't be a level. Weight in a distant band can pull a mark far out, and the centre too.", "The U lowers the filled states of the shell that it acts on and raises the empty ones, so these figures depend on its size.", "The shares of the highest filled and the lowest empty state are means over any states that are degenerate with them. Those within 0.3 eV can differ, since a flatter band nearby can outweigh that state.", "The rest of the states lies in shells that aren't named, such as most elements' outer s, or in no orbital, as between the atoms. Most metals' empty p shells aren't projected on, so their neighbours' counts and shares take in part of that weight.", "These states are calculated without spin–orbit coupling, which would split Sn 5p.", "The remaining notes are on the crystal's structure and ground state.", "In our tests on oxides, the gap in r²SCAN with a U missed measured ones by 0.5 eV on average, and was about as often too wide as too narrow.", "r²SCAN+U can choose the wrong magnetic order, or give one to a crystal that really has none."], "caution": "The crystal's structure or ground state is in some doubt; see the notes after the results.", "values": {"filled_shells": {"Co 3d": {"electrons_per_atom": 7.2, "centre_eV": -3.6, "lower_mark_eV": -6.4, "upper_mark_eV": -1.4}, "Sn 5s": {"electrons_per_atom": 1.8, "centre_eV": -4.48, "lower_mark_eV": -8.9, "upper_mark_eV": -1.3}, "Sn 5p": {"electrons_per_atom": 0.9, "centre_eV": -4.48, "lower_mark_eV": -8.1, "upper_mark_eV": -1.5}, "V 3d": {"electrons_per_atom": 3.0, "centre_eV": -2.99, "lower_mark_eV": -7.8, "upper_mark_eV": -0.1}, "P 3p": {"electrons_per_atom": 1.0, "centre_eV": -6.82, "lower_mark_eV": -8.1, "upper_mark_eV": -3.9}, "O 2p": {"electrons_per_atom": 5.0, "centre_eV": -4.64, "lower_mark_eV": -8.1, "upper_mark_eV": -2.2}}, "shares_within_0.3_eV_of_the_valence_band_top_percent": {"V 3d": 74, "O 2p": 22, "P 3p": 1, "the rest": 2}, "shares_within_0.3_eV_of_the_conduction_band_bottom_percent": {"V 3d": 74, "O 2p": 21, "P 3p": 1, "the rest": 2}, "shares_of_the_highest_filled_state_percent": {"V 3d": 72, "O 2p": 25, "P 3p": 1, "the rest": 2}, "shares_of_the_lowest_empty_state_percent": {"V 3d": 74, "O 2p": 20, "P 3p": 1, "Sn 5p": 1, "the rest": 3}, "other_spins_edge_below_the_valence_band_top_eV": 1.15, "other_spins_edge_above_the_conduction_band_bottom_eV": 1.0, "top_and_bottom_have_opposite_spins": false}, "structure": {"cell": {"a": 8.268, "b": 8.467, "c": 9.086, "alpha": 63.09, "beta": 63.16, "gamma": 60.19}, "sites": [["Mg", "1a", 0.0087, 0.0056, -0.0039], ["Co", "1a", 0.9908, 0.7283, 0.8696], ["Sn", "1a", 0.4576, 0.0696, 0.8108], ["Sn", "1a", 0.8392, 0.5898, 0.2784], ["V", "1a", 0.1865, 0.9074, 0.2974], ["V", "1a", 0.4564, 0.2366, 0.4079], ["V", "1a", 0.6693, 0.4257, 0.7908], ["P", "1a", 0.0748, 0.1135, 0.6025], ["P", "1a", 0.2838, 0.5993, 0.1099], ["P", "1a", 0.3603, 0.5355, 0.5968], ["P", "1a", 0.5697, 0.0456, 0.1007], ["P", "1a", 0.7874, 0.8242, 0.593], ["P", "1a", 0.8522, 0.3171, 0.1066], ["O", "1a", 0.0417, 0.1492, 0.1354], ["O", "1a", 0.0831, 0.9527, 0.7768], ["O", "1a", 0.1153, 0.0489, 0.4565], ["O", "1a", 0.1176, 0.59, 0.078], ["O", "1a", 0.1645, 0.5523, 0.7314], ["O", "1a", 0.2108, 0.8074, 0.1093], ["O", "1a", 0.2397, 0.1834, 0.5577], ["O", "1a", 0.2927, 0.4737, 0.2922], ["O", "1a", 0.3553, 0.6741, 0.4178], ["O", "1a", 0.4449, 0.94, 0.1373], ["O", "1a", 0.4551, 0.328, 0.5771], ["O", "1a", 0.4731, 0.5542, 0.97], ["O", "1a", 0.4971, 0.1361, 0.2389], ["O", "1a", 0.4988, 0.5532, 0.6516], ["O", "1a", 0.5718, 0.1901, 0.9183], ["O", "1a", 0.5966, 0.9826, 0.5496], ["O", "1a", 0.6838, 0.2926, 0.2716], ["O", "1a", 0.7864, 0.8986, 0.0918], ["O", "1a", 0.7829, 0.6287, 0.6572], ["O", "1a", 0.7803, 0.8779, 0.742], ["O", "1a", 0.8356, 0.2866, 0.9585], ["O", "1a", 0.8541, 0.5136, 0.065], ["O", "1a", 0.8809, 0.2782, 0.6298], ["O", "1a", 0.9576, 0.8426, 0.4304]], "relaxed_in": "r²SCAN+U (U = 2.3 eV on Co and 1 eV on V)", "starting_structure": "a calculated one from the Materials Project"}, "ground_state": {"method": "r²SCAN+U", "program": "our DFT code", "energy_above_hull_meV_per_atom": 59, "magnetic_order": "ferrimagnetic", "kind_of_order_is_decided_in_this_method": false}, "notes_on_the_results": {"notes": ["The remaining notes are on the crystal's structure and ground state.", "The magnetic order is undecided, since the lowest states are too close to rank with confidence.", "The electrons with a U may settle in several states, and this is the lowest that a search found in this cell."]}, "run_times": {"this_property": ["Our DFT code, r²SCAN+U single point with density of states (37 atoms, 80 k-points, 504-point k-mesh for the density of states, spin-polarised): 16 min on 16 vCPUs (AMD EPYC)."]}}